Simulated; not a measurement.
{"formula": "RbNiF3", "space_group": "Pm-3m", "property": "phonon spectrum", "method": {"name": "harmonic phonons by finite displacements in r²SCAN+U", "program": "The DFT code for the forces and phonopy 4.13 for the interpolation, with our own scripts for the force constants and sums", "known_error": "In our tests of r²SCAN on magnetic insulators, mostly with a U, the highest optical frequency at Γ, without any longitudinal shift, was typically 1% from the measured one and at worst 35% (17 crystals), and the entropy, which lacks the spins' part, up to 22% too low (4)."}, "notes": ["The force constants are from frozen waves at 10 distinct wavevectors, on a superlattice that is at least 16 Å across.", "The LO–TO splitting is from Born charges and ε∞ found by perturbation theory with PBEsol+U, on the crystal as relaxed in PBEsol+U, with a U of 6.2 eV on Ni, so the longitudinal modes and the highest frequency are less sure than the rest.", "The optical frequencies at Γ are without the shift of the longitudinal modes.", "The sums over the modes are given whether or not the crystal survives to each temperature, and leave out anharmonicity, thermal expansion and the spins' part.", "An instability between the calculated wavevectors could be missed, as could a weak one to a uniform strain.", "The Debye temperature is that of a Debye spectrum with the same mean frequency, and can lie far from the usual one, which rests on the sound waves.", "The dispersion's lines are in the reciprocal axes of the conventional cell, and run from Γ up to the wave that doubles the primitive cell. A point with * is interpolated, which is least sure for the lowest branches, and can make a real mode imaginary. At ζ = 0 the longitudinal modes have their shift for that direction.", "The remaining notes are on the crystal's structure and ground state.", "In our tests on five chlorides and bromides, the gap in r²SCAN with a U was up to 1.5 eV too narrow. We have tested no fluoride, whose gap may be several eV too narrow.", "r²SCAN+U can choose the wrong magnetic order, or give one to a crystal that really has none."], "values": {"has_imaginary_modes": false, "highest_frequency_cm-1": 499, "optical_frequencies_at_gamma_cm-1": [132, 132, 132, 215, 215, 215, 250, 250, 250, 388, 388, 388], "highest_longitudinal_frequency_at_gamma_cm-1": 469, "frequencies_at_zone_boundary_cm-1": {"X": [95, 95, 120, 120, 130, 196, 212, 212, 223, 240, 240, 335, 385, 385, 426], "M": [101, 104, 104, 148, 157, 208, 208, 213, 213, 282, 284, 284, 309, 382, 470], "R": [110, 110, 110, 144, 144, 144, 260, 260, 260, 262, 262, 262, 309, 309, 499]}, "dispersion_cm-1": {"(ζ, 0, 0)": {"ζ = 0": [0, 0, 0, 132, 132, 140, 215, 215, 215, 250, 250, 297, 388, 388, 469], "ζ = 1/8*": [31, 31, 54, 132, 132, 149, 215, 215, 216, 248, 248, 300, 387, 387, 466], "ζ = 1/4": [60, 60, 96, 130, 130, 171, 214, 214, 219, 245, 245, 309, 386, 386, 454], "ζ = 3/8*": [83, 83, 122, 125, 125, 190, 213, 213, 222, 241, 241, 325, 385, 385, 437], "ζ = 1/2": [95, 95, 120, 120, 130, 196, 212, 212, 223, 240, 240, 335, 385, 385, 426]}, "(ζ, ζ, 0)": {"ζ = 0": [0, 0, 0, 132, 132, 140, 215, 215, 215, 250, 250, 297, 388, 388, 469], "ζ = 1/8*": [43, 44, 75, 132, 143, 145, 211, 215, 221, 247, 251, 301, 378, 387, 469], "ζ = 1/4": [76, 80, 114, 132, 165, 168, 198, 214, 234, 237, 259, 306, 354, 385, 470], "ζ = 3/8*": [97, 98, 110, 145, 161, 200, 200, 214, 223, 255, 274, 302, 325, 383, 470], "ζ = 1/2": [101, 104, 104, 148, 157, 208, 208, 213, 213, 282, 284, 284, 309, 382, 470]}, "(ζ, ζ, ζ)": {"ζ = 0": [0, 0, 0, 132, 132, 140, 215, 215, 215, 250, 250, 297, 388, 388, 469], "ζ = 1/8*": [53, 53, 89, 142, 143, 143, 207, 219, 219, 250, 250, 301, 378, 378, 473], "ζ = 1/4": [89, 89, 112, 161, 161, 184, 187, 225, 225, 254, 254, 298, 353, 353, 485], "ζ = 3/8*": [106, 106, 109, 156, 156, 157, 237, 243, 243, 261, 261, 279, 324, 324, 496], "ζ = 1/2": [110, 110, 110, 144, 144, 144, 260, 260, 260, 262, 262, 262, 309, 309, 499]}}, "density_of_states": {"bin_width_cm-1": 25, "percent_of_modes": [0, 0, 2, 8, 10, 6, 10, 8, 9, 13, 8, 2, 6, 4, 4, 4, 0, 0, 3, 3]}, "mean_frequency_cm-1": 228, "mean_frequency_by_element_cm-1": {"Rb": 109, "Ni": 225, "F": 269}, "debye_temperature_of_the_mean_frequency_K": 438, "widest_gap_cm-1": 38, "branch_groups": [{"branches": 14, "range_cm-1": [0, 388], "kinetic_energy_percent": {"F": 58, "Rb": 21, "Ni": 21}}, {"branches": 1, "range_cm-1": [426, 499], "kinetic_energy_percent": {"F": 92}}], "zero_point_energy_meV_per_atom": 42.4, "vibrational_free_energy_meV_per_atom": {"50 K": 42, "100 K": 40, "200 K": 26, "298 K": 3, "600 K": -109, "1000 K": -317}, "vibrational_entropy_J_per_K_mol_atoms": {"50 K": 1.8, "100 K": 7.3, "200 K": 18.5, "298 K": 26.9, "600 K": 43.3, "1000 K": 55.8}, "isochoric_heat_capacity_J_per_K_mol_atoms": {"50 K": 4.4, "100 K": 12.1, "200 K": 19.7, "298 K": 22.2, "600 K": 24.2, "1000 K": 24.7}, "isochoric_specific_heat_at_298_K_J_per_g_K": 0.553, "mean_on_site_force_constant_N_per_m": {"Rb": 66, "Ni": 201, "F": 92}, "rms_displacement_along_one_axis_at_298_K_Å": {"Rb": 0.095, "Ni": 0.07, "F": 0.098}, "rms_displacement_along_one_axis_at_0_K_Å": {"Rb": 0.044, "Ni": 0.039, "F": 0.062}}, "measured": ["Measured on RbNiF3 (P63/mmc): Debye temperature 325 K (single crystal, calorimetric, low temperature, lattice part after subtracting calculated spin-wave specific heat, ac calorimetry)."], "structure": {"cell": {"a": 4.078}, "sites": [["Rb", "1a", 0, 0, 0], ["Ni", "1b", 0.5, 0.5, 0.5], ["F", "3c", 0, 0.5, 0.5]], "relaxed_in": "r²SCAN+U (U = 2.4 eV on Ni)", "starting_structure": "a calculated one from the Materials Cloud three-dimensional crystals database, as copied in the data set Massive Atomic Diversity"}, "ground_state": {"method": "r²SCAN+U", "program": "dft", "energy_above_hull_meV_per_atom": 0, "magnetic_order": "antiferromagnetic"}, "notes_on_the_results": {"notes": ["The zone's boundary is listed only where a wave doubles the cell. The softest mode there has 96% of its kinetic energy on Rb, and moves the atoms mostly across the wavevector. Rb moves furthest.", "The forces are those of its calculated antiferromagnetic order at 0 K."]}, "run_times": {"this_property": ["r²SCAN+U single point, 6 runs (10 atoms, 4×4×4 k-mesh, spin-polarised): 8 to 18 s each on 4 vCPUs (AMD EPYC), summing to 79 s.", "r²SCAN+U single point, 19 runs (spin-polarised): from 9 s (20 atoms, 32 k-points) to 20 s (40 atoms, 16 k-points) on 16 vCPUs (AMD EPYC), summing to 4.8 min.", "PBEsol+U single point, 2 runs (10 atoms, spin-polarised): 5 s (4×4×4 k-mesh) and 7 s (7×7×7 k-mesh) on 4 vCPUs (AMD EPYC).", "PBEsol+U relaxation (10 atoms, 4×4×4 k-mesh, spin-polarised, 5 steps): 7 s on 4 vCPUs (AMD EPYC).", "PBEsol+U single point with band energies, 3 runs (10 atoms, 7×7×7 k-mesh, spin-polarised): from 8 s (bands at 11 k-points) to 10 s (bands at 34 k-points) on 4 vCPUs (AMD EPYC), summing to 27 s.", "PBEsol+U DFPT permittivity and Born charges with their ground state (10 atoms, 4×4×4 k-mesh, further k-points of its own for the field's response, spin-polarised): 22 s on 4 vCPUs (AMD EPYC).", "phonopy, phonon spectrum and thermal properties from given force constants (5 atoms): 2 s on 4 vCPUs (AMD EPYC).", "phonopy, phonon density of states from given force constants (5 atoms): 2 s on 4 vCPUs (AMD EPYC).", "phonopy, phonon dispersion from given force constants (5 atoms): 2 s on 4 vCPUs (AMD EPYC).", "Together these used 87 vCPU-minutes."]}}